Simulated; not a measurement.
{"formula": "C24H14N2", "space_group": "P2_1", "property": "band gap", "method": {"name": "HSE06, without phonons or spin–orbit coupling, but for the values that name the coupling", "program": "dft", "known_error": ""}, "notes": ["HSE06's band edges were sought on its k-mesh, at points where the ground state's bands lie at or near their edges, and where its own levels pointed to a narrower gap. So a place that symmetry doesn't fix is usually taken from those bands, and is only rough.", "Coordinates of k are in the reciprocal axes of the conventional cell."], "values": {"band_gap_eV": 2.96, "gap_type": "indirect", "valence_top_at": "zone-boundary point k = (0.5, 0, −0.5)", "conduction_bottom_at": "zone-boundary point k = (0.5, 0.5, −0.5)", "least_direct_gap_eV": 3.06, "least_direct_gap_at": "near k = (0.5, 0.3, −0.5)", "band_gap_with_spin_orbit_eV": 2.96}, "structure": {"cell": {"a": 9.665, "b": 5.789, "c": 14.508, "beta": 92.24}, "sites": [["C", "2a", 0.0001, 0, 0.0678], ["C", "2a", 0.0642, 0.891, 0.1262], ["C", "2a", 0.079, 0.5683, 0.5766], ["C", "2a", 0.0762, 0.5528, 0.226], ["C", "2a", 0.1006, 0.3538, 0.6177], ["C", "2a", 0.1355, 0.7536, 0.1932], ["C", "2a", 0.1441, 0.4163, 0.2927], ["C", "2a", 0.1828, 0.735, 0.5825], ["C", "2a", 0.2268, 0.3033, 0.6622], ["C", "2a", 0.2668, 0.9041, 0.9015], ["C", "2a", 0.2735, 0.4767, 0.3303], ["C", "2a", 0.2718, 0.8143, 0.2265], ["C", "2a", 0.3073, 0.6881, 0.6296], ["C", "2a", 0.3241, 0.7278, 0.8505], ["C", "2a", 0.331, 0.47, 0.6682], ["C", "2a", 0.3371, 0.3429, 0.4015], ["C", "2a", 0.3405, 0.676, 0.295], ["C", "2a", 0.3486, 0.0831, 0.9371], ["C", "2a", 0.3882, 0.2284, 0.4636], ["C", "2a", 0.4516, 0.4046, 0.1264], ["C", "2a", 0.4662, 0.7276, 0.8349], ["C", "2a", 0.4654, 0.0412, 0.2159], ["C", "2a", 0.4682, 0.4102, 0.7104], ["C", "2a", 0.4904, 0.082, 0.9234], ["H", "2a", 0.019, 0.1074, 0.4589], ["H", "2a", 0.0262, 0.0031, 0.7997], ["H", "2a", 0.0189, 0.2254, 0.6148], ["H", "2a", 0.0525, 0.5988, 0.9847], ["H", "2a", 0.0942, 0.2613, 0.3166], ["H", "2a", 0.1673, 0.9025, 0.5504], ["H", "2a", 0.1575, 0.9008, 0.9153], ["H", "2a", 0.2453, 0.1353, 0.6935], ["H", "2a", 0.2584, 0.5884, 0.825], ["H", "2a", 0.3025, 0.2194, 0.9768], ["H", "2a", 0.341, 0.3985, 0.1359], ["H", "2a", 0.3876, 0.8186, 0.6348], ["H", "2a", 0.4383, 0.1375, 0.5198], ["H", "2a", 0.4445, 0.7186, 0.0478], ["N", "2a", 0.3367, 0.994, 0.1883], ["N", "2a", 0.4701, 0.7307, 0.3259]], "relaxed_in": "r²SCAN+rVV10", "starting_structure": "a measured one from the Crystallography Open Database"}, "ground_state": {"method": "r²SCAN+rVV10", "program": "dft", "energy_above_hull_meV_per_atom": 302, "band_gap_eV": 2.32, "magnetic_order": "none"}, "notes_on_the_results": {"notes": ["Spin–orbit coupling doesn't change the gap in r²SCAN on this structure, and so is taken not to change HSE06's.", "The remaining notes are on the crystal's structure and ground state.", "Its volume ends 5% smaller than in the measured structure from which it began. The calculation leaves out thermal and zero-point expansion."]}, "run_times": {"this_property": ["HSE06 single point with band energies (80 atoms, 12 k-points, bands at 7 k-points): 91 s on 32 vCPUs (Intel Xeon).", "r²SCAN single point, 2 runs (80 atoms): 14 s (12 k-points) and 32 s (48 k-points) on 16 vCPUs (Intel Xeon).", "r²SCAN single point with band energies, 2 runs (80 atoms, 12 k-points): 56 s (bands at 47 k-points) and 88 s (bands at 54 k-points) on 16 vCPUs (Intel Xeon).", "r²SCAN+SOC single point with band energies (80 atoms, 12 k-points, with a search for the band edges over many further k-points): 2.2 min on 16 vCPUs (AMD EPYC).", "Together these used 2.3 vCPU-hours.", "Of these, the runs added for a study of the band edges with spin–orbit coupling (methods run: r²SCAN, r²SCAN+SOC) used 87 vCPU-minutes.", "A calculation may also rest on runs that weren't added for it."]}}